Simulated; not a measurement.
{"formula": "CuFe2F8·2H2O", "space_group": "C2/c", "property": "band gap and magnetic moments under pressure", "method": {"name": "r²SCAN+U (U = 2.5 eV on Fe), from cells of slightly less and more volume with the shape and atoms relaxed, at 0 K", "program": "dft", "known_error": "In our tests of r²SCAN on nine mostly stiff crystals without moments, the gap's dE/d ln V was on average 1.0 eV from the measured one and its dE/dP 7 meV per GPa, though a soft crystal's error per GPa can be many times that, and those tests say nothing of a magnet's slopes."}, "notes": ["The remaining notes are on the crystal's structure and ground state.", "r²SCAN+U can choose the wrong magnetic order, or give one to a crystal that really has none."], "caution": "Some of these results are doubtful; see the notes after them.", "structure": {"cell": {"a": 7.521, "b": 7.523, "c": 13.001, "beta": 90.26}, "sites": [["Cu", "4c", 0.25, 0.25, 0], ["Fe", "8f", 0.2497, 0.0578, 0.2529], ["O", "8f", 0.0041, 0.2646, 0.4914], ["H", "8f", 0.0782, 0.1753, 0.4578], ["H", "8f", 0.0788, 0.3373, 0.5364], ["F", "4e", 0, 0.1175, 0.25], ["F", "4e", 0, 0.5026, 0.25], ["F", "8f", 0.1923, 0.1909, 0.7417], ["F", "8f", 0.2499, 0.4255, 0.8956], ["F", "8f", 0.246, 0.0495, 0.4]], "relaxed_in": "r²SCAN+U (U = 2.5 eV on Fe)", "starting_structure": "a measured one from the Crystallography Open Database"}, "values": {"gap_slope_with_pressure_meV_per_GPa": -82.2, "gap_slope_with_log_volume_eV": 2.94, "least_direct_gap_slope_with_log_volume_eV": 2.61, "log_moment_slope_with_log_volume": 0.02, "hydrostatic_bulk_modulus_GPa": 35.8}, "ground_state": {"method": "r²SCAN+U", "program": "dft", "energy_above_hull_meV_per_atom": 0, "band_gap_eV": 2.23, "magnetic_order": "antiferromagnetic"}, "notes_on_the_results": {"notes": ["With 2% less and more volume (steps of 0.02 in ln V), and the shape and atoms relaxed, in the same magnetic order, the pressure changes by +0.79 and −0.64 GPa, which is a bulk modulus of 35.8 GPa. Each 1% of volume changes a by 0.28%, b by 0.30% and c by 0.42%, and the angles too.", "The r²SCAN+U gap changes by −56 meV when squeezed and by +61 meV when stretched, so dE/d ln V is 2.94 eV and dE/dP is −82.2 meV per GPa.", "The least direct gap changes by −50 meV when squeezed and by +54 meV when stretched, so its dE/d ln V is 2.61 eV and its dE/dP is −73.0 meV per GPa.", "The integral of the spin density's size, which is 0.61 μB per atom, changes by −0.05% when squeezed and by +0.05% when stretched, so d ln m/d ln V is 0.02.", "Its elastic constants didn't settle whether the structure is mechanically stable, and these results are for it with its symmetry kept.", "The remaining notes are on the crystal's structure and ground state.", "The crystal has moments on Cu, which has no U, and in our tests on such compounds the gap in r²SCAN+U was typically a third of HSE06's."]}, "run_times": {"this_property": ["r²SCAN+U relaxation in a fixed cell, 7 runs (34 atoms, 100 k-points, spin-polarised): from 51 s (2 steps) to 2.4 min (7 steps) on 16 vCPUs (AMD EPYC), summing to 12 min.", "r²SCAN+U single point with band energies, 3 runs (34 atoms, 100 k-points, spin-polarised): from 45 s (bands at 65 k-points) to 53 s (bands at 63 k-points) on 16 vCPUs (AMD EPYC), summing to 2.4 min.", "Together these used 3.7 vCPU-hours."]}}